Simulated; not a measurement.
{"film": "amorphous In–Ga–Zn oxide (In:Ga:Zn = 5:1:6)", "defect": "one added H", "method": "Plane-wave PAW DFT in VASP 6.6.1, with the potentials In_d, Ga_d_GW, Zn, O and H, at 450 eV, in a periodic amorphous cell of about 72 metal atoms, made self-consistent at the one k-point (¼, ¼, ¼). Each run begins with a rough one in PBEsol, which in a charged cell gives a BRMIX warning, as it starts from neutral atoms. Every run is a single point at a structure that r²SCAN relaxed in our DFT code, in a cell that a learned potential had quenched. A defect's structure is a minimum from a search about one site. It needn't be the lowest there, nor its charge the stable one. The cell has one defect for about 100 O, and a uniform background cancels any charge. Its O are matched to the perfect film's by the least movement, which also names any vacant site, and a distance from the defect is from the nearest of that site and its H. r²SCAN and LAK are meta-GGAs, and HSE06 is a screened hybrid. A quadrupole coupling, as NMR sees it, is C_Q = eQV_zz/h, where V_zz is the largest principal value in size of the electric field gradient at the nucleus, with the atoms at rest and no spin. η is that tensor's asymmetry, from 0 to 1, and near 1 the sign of C_Q means little. Q is 2.85783 for ²H, −25.58 for ¹⁷O, 772 for ¹¹⁵In, 107 for ⁷¹Ga and 122 for ⁶⁷Zn, in mb (Pyykkö, Mol. Phys. 116, 1328, 2018), the last good to 8%. The cores are frozen, so their polarisation is left out. The atoms described are any H, any hydroxyl's O, the nearest metal to any H on metal and, where electrons are trapped, the nearby metal or pair of metals whose spheres gain most s electrons in r²SCAN. Beside an H, those must also match the metals that hold the electrons in our DFT code. If that leaves no O or no metal, the most changed one is added, which is that within 4 Å whose 1s level the defect moves most, up or down. In, Ga and Zn count as bonded to O within 2.65, 2.35 and 2.5 Å, and to H within 2.45, 2.2 and 2.25, and H to O within 1.3.", "film's_making": "The film is modelled by 7 cubic, periodic and stoichiometric cells of 162 atoms, with no surface and no hydrogen of their own. A learned potential cooled each from a melt, at 10 K/ps from 1,900 to 700 K, at no pressure. 1 more of this film's cells was dropped for beginning to crystallise. r²SCAN relaxed the cells to zero pressure, though a cube keeps a shear stress of about 1 GPa, and aged them: it put a vacancy (neutral, and +2) or a proton at each O, or a hydride beside each metal atom, relaxed, undid that and relaxed again, and kept any form that was over 0.04 eV lower with no O–O or metal–metal bond. A wider search can still find lower ones. A sputtered or ALD film isn't made so, and its structure may differ.", "known_errors": "Against PySCF's r²SCAN with all electrons in 11 small molecules, the gradients at In, Ga and Zn were on average 10 to 12% too small with the usual potentials, and 2 to 4% with semicore ones, which free the next s and p shells. With either they were about 4% too small at O, and 3% too large at H. In four cells of amorphous InGaZnO₄, semicore potentials raised In's by 10%, Ga's by 9% and Zn's by 4%. No value here is corrected for that. In five defects' cells with the usual potentials, a cutoff of 600 eV or four k-points moved an element's in r²SCAN by under 1% on average. No larger cell was tried, and no second code has repeated a film.", "lab_check": "Against seven measured couplings of Zn, Ga and O in crystalline oxides and hydroxides, r²SCAN's median miss was 20%, which misses our bar of 15%, LAK's 20% and HSE06's 18%. r²SCAN's were 20 to 26% too small at three Ga, 43% at the one Zn, and up to 17% too large at three O. With semicore potentials, which we tried afterwards, its median miss was 18%. We found none at In or H, or in a film.", "series": "Quadrupole couplings: added H atoms in amorphous In–Ga–Zn oxide (In:Ga:Zn = 5:1:6)", "cell": {"name": "cell 5, site 156, from a search of the whole cell", "atoms_with_no_defect": "In30 Ga6 Zn36 O90", "side_Å": 12.78, "film's_density_g/cm³": 6.14}, "charge": "−1", "hydrogen_is": "a hydroxyl", "atoms_within_4_Å_of_the_defect_or_described_below,_by_their_numbers_in_this_cell,_xyz_in_Å": "H 162: 0.00 0.00 0.00; O 118: 0.03 0.41 0.88; O 94: -1.32 0.01 -1.38; In 3: -2.30 0.40 0.61; Zn 61: 0.41 0.21 -2.36; Zn 45: 0.35 2.41 0.24; In 8: 1.48 -0.63 1.97; O 131: 1.87 -0.91 -1.55; O 156: 1.10 1.98 -1.50; O 100: -1.58 2.41 -0.13; Zn 43: 2.67 0.80 -0.89; O 145: -2.04 -2.02 0.55; In 5: -1.48 -2.02 -1.75; O 103: 2.94 0.56 0.99; O 101: 1.23 -2.69 1.23; Zn 59: -1.71 2.06 -2.06; O 97: -0.10 -1.53 3.23; In 25: 2.15 -2.86 -0.63; O 142: 0.20 -3.28 -1.72; Zn 56: -1.85 -2.06 2.60; O 151: 1.11 3.29 1.73", "about_this_form": ["This form is a minimum in r²SCAN, but not in HSE06. Relaxing it in HSE06 in our DFT code led to another structure, with a move of 0.6 Å and a formation energy about 0.1 eV lower. All values here, HSE06's included, are at r²SCAN's structure.", "A wider search in r²SCAN has since found a lower form at this site and charge.", "Unlike most, this form came from a search of the whole cell, and its H lies within 3.5 Å of the site.", "In r²SCAN this form's highest filled level lies over the conduction edge or within 0.3 eV of it, so in a larger cell the band may take its electrons.", "Its H is bonded as at charge +1, and metals nearby trap the two further electrons. Except in Ga-rich films with no In, such forms nearly always lie over their site's form at +1 in HSE06, even with the Fermi level at the conduction edge."], "nuclei": [{"nucleus": "²H of atom 162", "is": "a hydroxyl's H", "neighbours_(and_how_many_O_each_metal_has)": "nearest O at 0.975 and 1.91 Å; its O has In at 2.09 Å (6 O), Zn at 2.12 Å (4 O), In at 2.34 Å (5 O)", "C_Q_MHz": {"r²SCAN": 0.266, "LAK": 0.265, "HSE06": 0.268}, "η": {"r²SCAN": 0.01, "LAK": 0.01, "HSE06": 0.01}}, {"nucleus": "¹⁷O of atom 118", "is": "a hydroxyl's O", "neighbours_(and_how_many_O_each_metal_has)": "In at 2.09 Å (6 O), Zn at 2.12 Å (4 O), In at 2.34 Å (5 O); H at 0.975 Å", "from_the_defect_Å": 0.98, "in_the_perfect_film": "Zn at 1.98 Å (4 O), In at 2.03 Å (6 O), In at 2.06 Å (5 O)", "moved_from_there_Å": 0.42, "in_the_perfect_film_in_r²SCAN": {"C_Q_MHz": 4.33, "η": 0.84}, "C_Q_MHz": {"r²SCAN": -5.4, "LAK": -5.85, "HSE06": -5.42}, "η": {"r²SCAN": 0.49, "LAK": 0.41, "HSE06": 0.55}}, {"nucleus": "¹¹⁵In of atom 3", "is": "a metal with a share of the trapped electrons", "neighbours": "O at 2.25, 2.26, 2.34, 2.34 and 2.43 Å; nearest metal Zn at 2.97 Å", "from_the_defect_Å": 2.41, "in_the_perfect_film": "O at 2.06, 2.10, 2.12, 2.18 and 2.28 Å; nearest metal Zn at 3.11 Å", "moved_from_there_Å": 0.46, "s_electrons_gained_in_r²SCAN": 0.19, "in_the_perfect_film_in_r²SCAN": {"C_Q_MHz": 184, "η": 0.59}, "C_Q_MHz": {"r²SCAN": -160, "LAK": -176, "HSE06": -180}, "η": {"r²SCAN": 0.26, "LAK": 0.23, "HSE06": 0.22}}], "other_atoms_within_4_Å": {"columns": "the atom (and its neighbours), its distance from the defect in Å, C_Q in MHz in the perfect film in r²SCAN, the same here in r²SCAN, LAK and HSE06, and η here in r²SCAN", "rows": ["O 94 (In2Zn2) 1.91 4.23 4.10 3.89 4.25 0.07", "Zn 61 (4 O) 2.41 -15.8 -18.9 -19.3 -19.6 0.29", "Zn 45 (4 O) 2.45 20.3 27.2 27.8 27.8 0.67", "In 8 (6 O) 2.54 -216 192 191 201 0.60", "O 131 (InZn3) 2.59 -1.90 -1.70 -1.55 -1.86 0.85", "O 156 (Zn4) 2.72 2.05 2.24 2.16 2.32 0.24", "O 100 (InZn3) 2.89 1.53 1.47 1.49 1.54 0.57", "Zn 43 (4 O) 2.92 -17.9 -16.1 -16.3 -16.7 0.62", "O 145 (In2GaZn, was InGaZn) 2.93 4.67 3.09 2.91 3.40 0.71", "In 5 (5 O) 3.05 -173 205 202 217 0.67", "O 103 (In2Zn) 3.15 5.80 5.79 5.32 6.07 0.38", "O 101 (In2Zn) 3.20 4.93 4.56 4.18 4.83 0.67", "Zn 59 (5 O) 3.38 24.9 23.2 -23.8 -24.3 1.00", "O 97 (In3Zn) 3.58 2.49 1.85 1.72 1.91 0.55", "In 25 (6 O) 3.63 173 -138 -137 -146 0.33", "O 142 (In3Zn) 3.71 -2.32 2.04 1.93 2.22 0.98", "Zn 56 (4 O) 3.80 -24.7 -22.8 -23.2 -23.5 0.60", "O 151 (GaZn2) 3.88 5.28 5.54 5.11 5.74 0.32"]}, "run_times": ["r²SCAN ground state, with core levels and field gradients, in VASP, 2 runs (162 to 163 atoms): 487 to 504 s each on 16 vCPUs (AMD EPYC, Intel Xeon).", "LAK ground state, with core levels and field gradients, in VASP (163 atoms): 612 s on 16 vCPUs (AMD EPYC).", "HSE06 ground state, with core levels and field gradients, in VASP (163 atoms): 1,922 s on 16 vCPUs (Intel Xeon)."]}